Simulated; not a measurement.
{"formula": "Zr3Ti4As4", "space_group": "Immm", "property": "plasma frequency and Fermi velocity", "method": {"name": "r²SCAN", "program": "The DFT code and BoltzTraP2 26.3.1", "known_error": "In our tests on 28 metals, its plasma frequencies missed the measured ones by 13% in the median and were mostly too high, most of all in the magnets Fe and FeSn, at 1.7 and 2.6 times the measured."}, "notes": ["BoltzTraP2 interpolated the bands from 498 irreducible k-points. The sums over the Fermi surface are at 300 K, without spin–orbit coupling. The plasma frequency is Drude's, unscreened. All electrons are taken to have one mean free path λ, which isn't calculated. Correlations that make electrons heavier are left out."], "values": {"plasma_frequency_eV": 2.8, "rms_fermi_velocity_1e5_m_per_s": 3.2, "resistivity_times_mean_free_path_1e-16_ohm_m2": 20.9, "lowest_plasma_frequency_eV": 2.65, "highest_plasma_frequency_eV": 2.92, "resistivity_times_mean_free_path_along_best_axis_1e-16_ohm_m2": 18.6, "resistivity_times_mean_free_path_along_worst_axis_1e-16_ohm_m2": 23.2}, "structure": {"cell": {"a": 3.599, "b": 7.703, "c": 14.13}, "sites": [["Zr", "2a", 0, 0, 0], ["Zr", "4j", 0.5, 0, 0.3902], ["Ti", "8l", 0, 0.3085, 0.3275], ["As", "4h", 0, 0.2067, 0.5], ["As", "4i", 0, 0, 0.2422]], "relaxed_in": "r²SCAN", "starting_structure": "a calculated one from the Alexandria database"}, "ground_state": {"method": "r²SCAN", "program": "dft", "energy_above_hull_meV_per_atom": 96, "magnetic_order": "none"}, "notes_on_the_results": {"notes": ["The plasma frequency is 2.92 eV along a, 2.83 along b and 2.65 along c, with a root mean square of 2.80. On their own k-mesh, these sums have 0.52 states per eV and atom at the Fermi level.", "The resistivity times λ is 18.6 × 10⁻¹⁶ Ω m² along a, 21.4 along b and 23.2 along c, with a harmonic mean of 20.9."]}, "run_times": {"this_property": ["r²SCAN single point with band energies, 5 runs (11 atoms, 225 k-points): from 7 s (bands at 76 k-points) to 19 s (bands at 320 k-points) on 16 vCPUs, summing to 76 s.", "BoltzTraP2, band interpolation and Boltzmann transport, 3 runs (11 atoms, 7 bands): from 4 s (76 irreducible k-points) to 5 s (498 irreducible k-points) on 4 vCPUs (AMD EPYC), summing to 13 s.", "Together these used 21 vCPU-minutes."]}}